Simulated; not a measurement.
{"formula": "SrIr2B2", "space_group": "Fddd", "property": "Seebeck coefficient against doping and temperature", "of": {"carriers": "holes"}, "method": {"name": "Boltzmann equation at a constant relaxation time, on r²SCAN's bands with spin–orbit coupling", "program": "The DFT code and BoltzTraP2 26.3.1", "known_error": "In our tests on six undoped semimetals at 300 K, it had the wrong sign in four, and missed the measured coefficients by 9 to 177 μV/K. In later tests with the DFT code on ScAs and WSi₂, whose bands overlap by over 1 eV, it had the right signs, and missed their small coefficients by up to 7 μV/K. Our only test on a doped crystal whose bands overlap by over 0.1 eV in r²SCAN was Cu₃SbSe₄, which is really a semiconductor, and there it missed measured coefficients by up to 340 μV/K."}, "notes": ["BoltzTraP2 interpolated the bands from 834 k-points that symmetry leaves distinct, and misses further points near the edges by about 4 meV.", "Each mass is that of one parabolic band with as many holes and the same conductivity or Seebeck coefficient. Those are of the holes alone, and count the undoped crystal's own among them.", "The values without an axis are for grains of all orientations side by side.", "While one sign of carrier conducts, the coefficient depends on how the relaxation time changes with energy, and not on its length. The second set of values has scattering in proportion to the density of states, which in doped crystals missed measurements by more, nearly always falling short, and sometimes had the wrong sign. Among undoped semimetals it had the measured sign in CoSi, NbP, NbAs, TaAs and ScAs, but on r²SCAN's bands not in Fe₂VAl.", "Doping only moves the Fermi level in the static crystal's bands, which is crude at 10²¹ per cm³. Phonon drag and polarons are left out, and whether the crystal can be so doped or so heated isn't calculated."], "caution": "Some of these results are doubtful; see the notes after them.", "values": {"net_doping_per_cm3": [1e+18, 1e+19, 1e+20, 1e+21], "seebeck_coefficient_microvolt_per_K": {"300 K": [17, 17, 18, 21], "600 K": [30, 30, 31, 33], "900 K": [33, 33, 35, 40]}, "seebeck_coefficient_with_scattering_by_density_of_states_microvolt_per_K": {"300 K": [5, 5, 6, 13], "600 K": [9, 9, 10, 21], "900 K": [11, 11, 12, 24]}, "seebeck_coefficient_by_axis_microvolt_per_K": {"a": {"300 K": [-11, -11, -10, -10], "600 K": [-22, -22, -22, -20], "900 K": [-36, -36, -36, -30]}, "b": {"300 K": [19, 19, 19, 20], "600 K": [36, 36, 36, 35], "900 K": [45, 45, 45, 43]}, "c": {"300 K": [53, 53, 53, 44], "600 K": [89, 89, 88, 73], "900 K": [102, 102, 102, 88]}}, "conductivity_over_relaxation_time_1e18_per_ohm_m_s": {"300 K": [100, 100, 100, 130], "600 K": [100, 100, 110, 130], "900 K": [110, 110, 110, 130]}, "conductivity_over_relaxation_time_by_axis_1e18_per_ohm_m_s": {"a": {"300 K": [93, 92, 91, 83], "600 K": [94, 94, 93, 84], "900 K": [98, 98, 97, 86]}, "b": {"300 K": [150, 150, 150, 190], "600 K": [150, 150, 150, 190], "900 K": [150, 150, 160, 190]}, "c": {"300 K": [60, 60, 64, 110], "600 K": [66, 67, 70, 110], "900 K": [74, 74, 77, 110]}}, "undoped_seebeck_coefficient_microvolt_per_K": {"300 K": 17, "600 K": 30, "900 K": 33}, "undoped_seebeck_coefficient_with_scattering_by_density_of_states_microvolt_per_K": {"300 K": 5, "600 K": 9, "900 K": 11}, "undoped_seebeck_coefficient_by_axis_microvolt_per_K": {"a": {"300 K": -11, "600 K": -22, "900 K": -36}, "b": {"300 K": 19, "600 K": 36, "900 K": 45}, "c": {"300 K": 53, "600 K": 89, "900 K": 102}}, "undoped_conductivity_over_relaxation_time_1e18_per_ohm_m_s": {"300 K": 100, "600 K": 100, "900 K": 110}, "undoped_conductivity_over_relaxation_time_by_axis_1e18_per_ohm_m_s": {"a": {"300 K": 93, "600 K": 94, "900 K": 98}, "b": {"300 K": 150, "600 K": 150, "900 K": 150}, "c": {"300 K": 60, "600 K": 66, "900 K": 74}}, "undoped_carriers_of_each_sign_per_cm3": {"300 K": 8.9e+20, "600 K": 9.4e+20, "900 K": 1e+21}, "fermi_level_below_the_valence_band_top_eV": {"300 K": [0.17, 0.18, 0.18, 0.26], "600 K": [0.17, 0.17, 0.18, 0.26], "900 K": [0.16, 0.17, 0.17, 0.25]}, "conductivity_mass_in_electron_masses": {"300 K": [0.48, 0.48, 0.48, 0.48], "600 K": [0.48, 0.48, 0.48, 0.49], "900 K": [0.5, 0.5, 0.5, 0.52]}, "seebeck_mass_in_electron_masses": {"300 K": [1.8, 1.8, 1.8, 1.9], "600 K": [1.8, 1.8, 1.8, 1.7], "900 K": [1.7, 1.7, 1.6, 1.5]}, "highest_power_factor_over_relaxation_time_1e10_W_per_m_K2_s": {"300 K": 5.3, "600 K": 14, "900 K": 20}, "doping_at_that_power_factor_per_cm3": {"300 K": 1e+21, "600 K": 1e+21, "900 K": 1e+21}, "seebeck_coefficient_at_that_power_factor_microvolt_per_K": {"300 K": 21, "600 K": 33, "900 K": 40}, "overlap_of_these_bands_eV": 0.53}, "structure": {"origin_choice": 2, "cell": {"a": 6.064, "b": 9.42, "c": 10.707}, "sites": [["Sr", "8a", 0.125, 0.125, 0.125], ["Ir", "16g", 0.125, 0.125, 0.4941], ["B", "16f", 0.125, 0.4512, 0.125]], "relaxed_in": "r²SCAN", "starting_structure": "a measured one from the Crystallography Open Database"}, "ground_state": {"method": "r²SCAN", "program": "dft", "energy_above_hull_meV_per_atom": 0, "magnetic_order": "none"}, "notes_on_the_results": {"notes": ["The undoped crystal's own electrons and holes change the coefficient by 10 μV/K or more up to 10²¹ per cm³ at 300 K, up to 10²¹ at 600 K and up to 10²¹ at 900 K, and the second set's often at heavier doping and lower temperature too. Those values hang on the overlap, and on giving electrons and holes the same relaxation time. r²SCAN can close a real gap. HSE06 gives these bands no gap.", "The bands have an overlap of 0.53 eV, against an overlap of 0.62 eV without spin–orbit coupling. A narrow gap or an overlap can change much with the method, and these results with it.", "Within 0.3 eV of their top, the valence bands have maxima at a point near k = (0.12, 0.5, 0.21) (8 valleys). Here k is in the reciprocal axes of the conventional cell. Valleys with a barrier of under 15 meV between them count as one.", "If the real crystal has a gap, even HSE06 may leave it too narrow or closed, since the structure was relaxed without one, which can move the bonds that set it.", "The undoped values hang on the overlap, and the coefficient above all on the assumption that electrons and holes have the same relaxation time.", "The highest power factor is sought among the dopings of 10¹⁷ to 10²¹ per cm³ that give the coefficient the carriers' own sign, and leave the Fermi level within 0.5 eV of the overlap. At 300, 600 and 900 K it is still rising at one of those limits. At 300, 600 and 900 K its coefficient is under 100 μV/K in size, so the carriers' own conduction of heat would leave a poor thermoelectric."]}, "run_times": {"this_property": ["r²SCAN+SOC single point with band energies, 4 runs (10 atoms, 360 k-points): from 25 s (bands at 57 k-points) to 51 s (bands at 260 k-points) on 16 vCPUs (AMD EPYC), summing to 2.9 min.", "BoltzTraP2, band interpolation and Boltzmann transport (10 atoms, 8 bands, 834 irreducible k-points): 29 s on 4 vCPUs (AMD EPYC).", "BoltzTraP2, band interpolation and search for valleys (10 atoms, 8 bands, 834 irreducible k-points): 28 s on 4 vCPUs (AMD EPYC).", "Together these used 49 vCPU-minutes."]}}